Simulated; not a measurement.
{"material": "amorphous Ta₈₀Y₁₄Zr₆ oxide", "nominal_atomic_percent": {"O": 69.97, "Ta": 24.02, "Y": 4.2, "Zr": 1.8}, "how_its_cells_were_made": "The learned potential PET-MAD-S 1.6 cooled 6 melts of about 100 atoms (starting temperature 4200 to 4400 K) at 92 to 98 K/ps, with its pressure corrected to DFT's, to 45% of their starting temperature, and then to 300 K in a few ps. VASP, in r²SCAN+rVV10 without spin, then relaxed each glass's atoms and volume at 0 K. Springs kept the hot anions from pairing. So fast a quench leaves more disorder than a real glass has, and the composition may really crystallise or unmix.", "cell": "Number 3 of 6. One cell's values scatter about the glass's.", "atoms_in_the_cell": {"O": 70, "Ta": 24, "Y": 4, "Zr": 2}, "structure": {"method": "A learned potential's quench, last relaxed in r²SCAN+rVV10 by our DFT code.", "cubic_cell_side_angstrom": 11.187, "positions_angstrom": {"O": [[0.2, 0.58, 0.15], [1.06, 5.16, 6.73], [8.72, 8.9, 1.35], [4.61, 3.6, 6.54], [8.63, 6.98, 4.89], [2.9, 11.13, 0.01], [9.61, 0.98, 4.4], [3.37, 2.63, 3.89], [4.73, 3.14, 9.93], [0.96, 6.19, 9.23], [0.72, 9.48, 10.56], [7.28, 0.37, 0.95], [3.09, 5.08, 5.17], [5.38, 3.94, 3.98], [0.58, 5.62, 1.19], [9.11, 2.41, 10.55], [5.48, 6.77, 4.29], [4.18, 0.96, 6.1], [5.33, 0.93, 3.29], [6.9, 8.15, 7.4], [3.27, 4.99, 1.62], [3.3, 0.94, 8.7], [4.63, 6.36, 6.86], [6.93, 6.75, 1.72], [10.0, 6.69, 2.63], [3.23, 4.86, 8.54], [0.22, 7.51, 5.6], [6.95, 5.02, 6.21], [7.36, 2.91, 8.73], [0.54, 11.16, 2.51], [1.58, 8.54, 1.62], [2.77, 7.77, 5.28], [9.92, 9.45, 3.81], [9.41, 6.03, 9.98], [4.36, 8.67, 8.39], [3.04, 10.01, 6.34], [2.82, 7.17, 10.84], [5.83, 3.39, 1.48], [6.45, 9.98, 9.78], [3.51, 2.03, 1.32], [3.04, 10.37, 2.33], [1.78, 2.66, 10.5], [7.63, 10.28, 5.8], [9.21, 4.44, 4.13], [10.13, 9.1, 8.32], [5.19, 0.93, 10.98], [5.22, 6.55, 9.45], [4.59, 9.15, 3.94], [5.79, 9.41, 1.29], [1.38, 9.55, 4.34], [9.46, 3.97, 7.17], [1.93, 2.5, 7.14], [3.93, 7.52, 2.1], [1.86, 7.93, 7.73], [1.87, 6.87, 3.24], [7.16, 8.72, 3.62], [1.17, 10.59, 7.87], [6.9, 4.81, 10.48], [0.48, 4.9, 3.96], [9.6, 6.43, 7.17], [9.15, 10.52, 10.3], [10.77, 10.03, 6.01], [10.9, 3.17, 1.43], [8.83, 4.84, 1.29], [6.82, 2.03, 5.35], [7.42, 7.79, 10.51], [1.27, 0.76, 5.39], [8.87, 1.13, 7.29], [10.7, 1.23, 9.01], [10.78, 3.72, 9.29]], "Ta": [[1.46, 10.4, 0.97], [5.77, 7.96, 2.58], [10.85, 10.44, 9.34], [2.7, 4.13, 6.93], [8.91, 8.16, 3.07], [2.18, 6.55, 1.28], [11.11, 2.37, 10.91], [0.01, 11.04, 4.32], [9.19, 2.57, 8.54], [8.77, 5.28, 5.74], [7.67, 9.97, 0.1], [6.09, 8.25, 9.05], [10.39, 4.8, 2.43], [8.18, 0.8, 5.62], [4.92, 2.02, 4.78], [4.19, 3.49, 2.27], [3.51, 1.78, 10.36], [1.4, 6.16, 4.99], [1.31, 9.05, 6.39], [5.18, 5.31, 5.36], [10.62, 5.52, 8.62], [2.81, 8.69, 3.38], [7.95, 6.03, 0.08], [2.47, 0.6, 7.0]], "Y": [[4.81, 8.52, 6.09], [5.64, 4.53, 8.57], [6.87, 2.44, 11.03], [9.08, 8.59, 6.47]], "Zr": [[3.12, 6.94, 8.92], [4.78, 0.07, 1.55]]}}, "density": {"method": "The volume that VASP's r²SCAN+rVV10 gave after the learned potential's quench.", "known_error": "It was 4% from the measured density (root mean square) in 45 oxide glasses and dense films.", "g_per_cm3": 7.12}, "thermal_conductivity": {"method": "Calculated by the harmonic theory of Allen and Feldman, in r²SCAN+rVV10 without spin, by our plane-wave PAW DFT code. That relaxed the cell's atoms again at its volume, to 0.003 eV/Å, and found its force constants by perturbation theory, at 500 eV and Γ. They were interpolated to 4×4×4 wavevectors, with the long-ranged forces of the Born charges. A mode's diffusivity sums its couplings to the others by the heat flux, and we gave that sum's delta function a Gaussian's standard deviation of 1.1 meV, which is four spacings of the lower half of the modes. The modes have Bose–Einstein statistics, and the structure is frozen at every temperature. Anharmonicity, the long free paths of sound waves, any electrons' heat and a film's interfaces are left out.", "known_error": "It usually reads low, and it failed its check on films. For about 55 bulk oxide glasses at room temperature, it gave a median 0.8 of the measured value, and 0.65 to 1.1 for eight in ten. About a quarter of those were measured as diffusivities, which we multiplied by our own heat capacities. For 19 oxide and nitride films the median was 0.8 too, but that range was 0.5 to 1.6, and it predicted the changes between one laboratory's films no better than assuming none. In–Zn and In–Ga–Zn oxides read 0.45 to 0.75, and no oxide of Hf or Zr could be checked. Other temperatures are nearly unchecked, and the cold values can be much lower still, as Si₃N₄'s was at 100 K.", "at_300_k_w_per_m_k": 0.678, "along_x_y_and_z_at_300_k_w_per_m_k": [0.657, 0.636, 0.742], "by_temperature_w_per_m_k": {"100 K": 0.357, "150 K": 0.48, "200 K": 0.567, "250 K": 0.631, "300 K": 0.678, "400 K": 0.74, "500 K": 0.777, "600 K": 0.8}}, "dielectric_response": {"method": "Perturbation theory in r²SCAN+rVV10 by our DFT code, on a shifted 2×2×2 mesh, with the ions' part from the harmonic modes at Γ. One soft mode can dominate that part in a cell.", "known_error": "These weren't themselves checked against measurements. In 356 oxide cells both constants were a median 2% above those of a method in VASP, whose static constant erred by about 25% against measured oxides. That one was 1.6 to 1.8 times too high for five of nine films with much La or Zr, and only 0.4 to 0.6 of the four highest measured constants, those of Nb₂O₅, SrTa₂O₆, LaLuO₃ and a bismuth borate.", "electronic_dielectric_constant": 4.17, "static_dielectric_constant": 19.2, "mean_born_charges_e": {"O": -2.44, "Ta": 5.97, "Y": 4.18, "Zr": 5.52}}, "run_times": ["r²SCAN+rVV10 relaxation, perturbation theory with a field and Allen–Feldman sums in our DFT code (100 atoms): 543 s on 16 vCPUs (AMD EPYC)."]}